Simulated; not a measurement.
{"formula": "ZrNi3Zn9", "space_group": "C2/m", "property": "orbital make-up of the electronic states", "method": {"name": "r²SCAN, with Löwdin's projections of the states", "program": "our DFT code", "known_error": "In our tests on 61 crystals, our DFT code and VASP agreed within 0.05 eV on a centre and 1 point on a share nine times in ten, but another choice of orbitals often changes a share by 10 to 60% of itself, and typically moves a centre by 0.1 eV, or by 0.3 for an early metal's d and 0.7 for a metal's p."}, "notes": ["Our DFT code projects the states on free atoms' orbitals, made orthogonal by Löwdin's method, and our own script averages over energy, so counts and shares are approximate.", "A shell's centre is the mean energy of the middle 80% of its filled states, over all its element's atoms, and its marks are the means around their 10% and 90% points. Its count includes its share of the bonds, so a formally empty shell has one too.", "In our tests against measurement (in arXiv:1505.05245 and arXiv:2007.11150), r²SCAN put the d states of Zn and Cd 1.6 to 3.2 eV too high.", "Energies are from the Fermi level, and states are counted down to −12 eV, or −17 for Zr 4d and Zn 3d. A shell may have gaps between its marks, so its centre is a mean and needn't be a level. Weight in a distant band can pull a mark far out, and the centre too.", "Densities of states are of both spins, and are converged to about 5%, except beside narrow peaks and in dips. Those at the Fermi level are averaged over about 0.1 eV, so beside a steep edge they take in its tail."], "caution": "Some of these results are doubtful; see the notes after them.", "structure": {"cell": {"a": 4.912, "b": 11.969, "c": 6.455, "beta": 111.72}, "sites": [["Zr", "2a", 0, 0, 0], ["Ni", "2c", 0, 0, 0.5], ["Ni", "4e", 0.25, 0.25, 0], ["Zn", "2d", 0, 0.5, 0.5], ["Zn", "8j", 0.1088, 0.3904, 0.2123], ["Zn", "8j", 0.1546, 0.1748, 0.3369]], "relaxed_in": "r²SCAN", "starting_structure": "a calculated one from the Alexandria database"}, "values": {"filled_shells": {"Zr 4d": {"electrons_per_atom": 3.6, "centre_eV": -2.01, "lower_mark_eV": -6.1, "upper_mark_eV": -0.3}, "Ni 3d": {"electrons_per_atom": 9.0, "centre_eV": -1.87, "lower_mark_eV": -3.3, "upper_mark_eV": -0.8}, "Zn 3d": {"electrons_per_atom": 10.0, "centre_eV": -7.53, "lower_mark_eV": -8.2, "upper_mark_eV": -6.9}}, "states_at_the_fermi_level_per_eV_per_atom": 0.37, "mean_states_per_eV_per_atom_in_ranges_from_the_fermi_level": {"−1.5 to 0 eV": 0.71, "−0.3 to 0 eV": 0.42, "0 to 0.3 eV": 0.47, "0 to 1.5 eV": 0.35}, "shares_at_the_fermi_level_percent": {"Ni 3d": 29, "Zr 4d": 27, "Zn 3d": 2, "the rest": 43}, "states_at_the_fermi_level_per_eV_per_atom_of_its_element": {"Zr 4d": 1.28, "Ni 3d": 0.46, "Zn 3d": 0.009}}, "ground_state": {"method": "r²SCAN", "program": "our DFT code", "energy_above_hull_meV_per_atom": 5, "magnetic_order": "none"}, "notes_on_the_results": {"notes": ["Within 1.5 eV of the Fermi level the density of states, per eV and atom and averaged over about 0.1 eV, is highest (1.34) at the lower end of that range. Within 1.5 eV of the Fermi level it is lowest (0.24) at the upper end of that range.", "The rest of the states lies in shells that aren't named, such as most elements' outer s, or in no orbital, as between the atoms. At the Fermi level it is so large that the named shells are a poor description. Most metals' empty p shells aren't projected on, so their neighbours' counts and shares take in part of that weight."]}, "run_times": {"this_property": ["Our DFT code, r²SCAN single point with density of states (13 atoms, 384 k-points, 2,816-point k-mesh for the density of states): 68 s on 16 vCPUs (AMD EPYC)."]}}